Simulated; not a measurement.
{"formula": "MoMn4Ir", "space_group": "F-43m", "property": "plasma frequency and Fermi velocity", "method": {"name": "r²SCAN", "program": "The DFT code and BoltzTraP2 26.3.1", "known_error": "In our tests on 28 metals, its plasma frequencies missed the measured ones by 13% in the median and were mostly too high, most of all in the magnets Fe and FeSn, at 1.7 and 2.6 times the measured."}, "notes": ["BoltzTraP2 interpolated the bands from 428 irreducible k-points. The sums over the Fermi surface are at 300 K, without spin–orbit coupling, averaged over magnetic domains. The plasma frequency is Drude's, unscreened. All electrons are taken to have one mean free path λ, which isn't calculated. Correlations that make electrons heavier are left out.", "These are the figures of the magnetic order that is given, and can change much with that order.", "The remaining notes are on the crystal's structure and ground state.", "r²SCAN can give a metal moments that are too large, or that the real one lacks, and can choose the wrong order."], "caution": "The crystal's structure or ground state is in some doubt; see the notes after the results.", "values": {"plasma_frequency_eV": 2.81, "rms_fermi_velocity_1e5_m_per_s": 2.29, "resistivity_times_mean_free_path_1e-16_ohm_m2": 15.2}, "structure": {"cell": {"a": 6.738}, "sites": [["Mo", "4a", 0, 0, 0], ["Mn", "16e", 0.6244, 0.6244, 0.6244], ["Ir", "4c", 0.25, 0.25, 0.25]], "relaxed_in": "r²SCAN", "starting_structure": "a calculated one from the Alexandria database"}, "ground_state": {"method": "r²SCAN", "program": "dft", "energy_above_hull_meV_per_atom": 284, "magnetic_order": "antiferromagnetic"}, "notes_on_the_results": {"notes": ["On their own k-mesh, these sums have 0.73 states per eV and atom at the Fermi level.", "The remaining notes are on the crystal's structure and ground state.", "In its magnetic order, a distortion strains the crystal by up to 1.2% and shifts atoms by up to 0.01 Å, which is averaged out in the structure that is given."]}, "run_times": {"this_property": ["r²SCAN single point with band energies, 3 runs (6 atoms, 12×12×12 k-mesh, spin-polarised): from 13 s (bands at 171 k-points) to 28 s (bands at 428 k-points) on 16 vCPUs (AMD EPYC), summing to 58 s.", "BoltzTraP2, band interpolation and Boltzmann transport, 2 runs (6 atoms, 12 bands): 8 s (171 irreducible k-points) and 10 s (428 irreducible k-points) on 4 vCPUs (AMD EPYC).", "Together these used 17 vCPU-minutes."]}}